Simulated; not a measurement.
{"formula": "MgZrCoRh", "space_group": "F-43m", "property": "magnetic ground state among collinear orders", "method": {"name": "r²SCAN", "program": "dft", "known_error": "On metals of V to Ni other than oxides and halides in our tests, it told rightly whether a magnet has a net moment or is an antiferromagnet in 82 of 96, made strong magnets' net moments 14% too large on average, and gave moments to 13 of 22 that have no magnetic order. Its competing phases and elements may have used any of our builds. Put on one zero, their energies agreed within 0.13 meV per atom in nine of ten, but about one magnetic run in fifty ended in another state."}, "notes": ["The moments are spins alone, and a site's is that within a sphere whose radius is about 0.4 of its atom's shortest bond.", "r²SCAN puts the magnetic metals Cr, Fe and Co too low in energy beside many of their compounds, so one that has been made can seem unstable, most of all where that element is among its competing phases.", "Plain r²SCAN's moments in the antiferromagnetic metals that we tested were about right where the measured ones are large, but 1 to 2 μB too high where those are about 2 μB or less. Plain r²SCAN also gives moments, small or large, to many metals that have no magnetic order."], "caution": "Some of these results are doubtful; see the notes after them.", "values": {"magnetic_order": "antiferromagnetic", "kind_of_order_is_decided_in_this_method": true, "net_moment_μB_per_formula_unit": 0.0, "site_moments_μB": {"Co": [1.25, -1.25], "Rh": [0.16, -0.16]}, "list_of_orders": [{"order": "the ground state's order (spins opposed in 2/3 of the Co–Co pairs at 4.45 Å and none at 6.30 Å)", "energy_meV_per_magnetic_atom": -54}, {"order": "spins opposed in 2/3 of the Co–Co pairs at 4.45 Å and 1/3 at 6.30 Å", "energy_meV_per_magnetic_atom": -47}, {"order": "parallel spins on Co", "energy_meV_per_magnetic_atom": 0}, {"order": "spins opposed in half of the Co–Co pairs at 4.45 Å and all at 6.30 Å", "energy_meV_per_magnetic_atom": 9.3}]}, "structure": {"cell": {"a": 6.303}, "sites": [["Mg", "4a", 0, 0, 0], ["Zr", "4b", 0.5, 0.5, 0.5], ["Co", "4c", 0.25, 0.25, 0.25], ["Rh", "4d", 0.75, 0.75, 0.75]], "relaxed_in": "r²SCAN", "starting_structure": "a calculated one from the Alexandria database"}, "ground_state": {"method": "r²SCAN", "program": "dft", "energy_above_hull_meV_per_atom": 62}, "notes_on_the_results": {"notes": ["By their coarse meshes of k-points, the list's energies can be several meV off.", "Spins are opposed in 2/3 of the Co–Co pairs at 4.46 Å and in none at 6.30 Å. The spins form alternating (100) layers, 3.2 Å apart.", "This is the lowest state found from five collinear starts. The list's distances and energies, per Co, are from rougher runs with fewer k-points, on the structure relaxed from parallel spins. With the two compared states relaxed and with the full k-points, this state lies 58 meV per Co below the state whose large Co spins are parallel. The list leaves out the state without moments, which lies at +64.", "In its magnetic order, a distortion strains the crystal by up to 0.6%, which is averaged out in the structure that is given."]}}